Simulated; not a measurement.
{"formula": "Cu3TaSe2S2", "space_group": "Cmm2", "property": "large polarons", "method": {"name": "r²SCAN, by Fröhlich's model and Feynman's solution of it, from the band masses, the Born charges and the vibrations at Γ", "program": "dft", "known_error": "In our tests on six simple semiconductors and halides, the electrons' coupling lay within 20% of the value that follows from measurements in five (listed by Devreese, arXiv:cond-mat/0004497) and was half of it in CuCl (whose measured phonon we took from memory), and holes, edges of d or f bands and compounds of Pb, Bi or Po weren't tested."}, "notes": ["Spin–orbit coupling is left out. Where an edge is made of the levels of Ta or Se, other than s levels, it can change that carrier's mass severalfold, and the other values change with the mass.", "Masses are in electron masses, at the polar phonons' energy from each band edge, and α is the Fröhlich coupling. The model leaves out short-range forces, which can trap a carrier whatever its α.", "Here k is in the reciprocal vectors of the cell that is given.", "The remaining notes are on the crystal's structure and ground state.", "r²SCAN puts Cu's and Ag's filled d levels too high, so such a compound's gap is typically 0.6 to 1.1 eV too narrow, and can close."], "structure": {"cell": {"a": 7.772, "b": 8.015, "c": 5.574}, "sites": [["Cu", "2a", 0, 0, 0], ["Cu", "4c", 0.25, 0.25, 0.4826], ["Ta", "2a", 0, 0, 0.4961], ["Se", "4d", 0.258, 0, 0.7446], ["S", "4e", 0, 0.2335, 0.2534]], "relaxed_in": "r²SCAN", "starting_structure": "a calculated one from the Materials Project"}, "values": {"electron_frohlich_coupling": null, "electron_polaron_binding_meV": null, "electron_polaron_mass_m_e": null, "hole_frohlich_coupling": 0.116, "hole_polaron_binding_meV": 4.6, "hole_polaron_mass_m_e": 0.88, "mean_longitudinal_polar_phonon_meV": 39}, "ground_state": {"method": "r²SCAN", "program": "dft", "energy_above_hull_meV_per_atom": 0, "magnetic_order": "none"}, "notes_on_the_results": {"notes": ["ε∞ is 6.22 and ε₀ is 6.49, and 1/ε∞ − 1/ε₀, as a mean over directions, is 0.00688. The longitudinal polar modes that screen most lie between 22 and 51 meV.", "Electrons, at the zone-boundary point k = (0, 0, 0.5): the conductivity mass is 1.1, and α uses ⟨√m⟩² = 1.2. Summed over the polar modes, α is 0.14, and with a mean phonon of 39 meV the length √(ħ/2mω) is 8.9 Å. The polaron is bound by 5.7 meV, and its mass is 1.2. With the band's anisotropy, the coupling adds to the polaron's mass, to first order, as α = 0.16 would in a round band. By direction and band, the masses run from about 0.72 to 3.0 or more, so one mass stands for them only roughly. None of these numbers for the electrons counts as a value, since in r²SCAN another valley at the zone-boundary point k = (0.5, 0.5, 0), or a flat stretch of the band, lies within 0.05 eV of their edge, and the model leaves that out.", "Holes, at the zone-boundary point k = (0, 1, 0.5): the conductivity mass is 0.86, and α uses ⟨√m⟩² = 0.80, over 2 bands. Summed over the polar modes, α is 0.12, and with a mean phonon of 39 meV the length √(ħ/2mω) is 11.0 Å. The polaron is bound by 4.6 meV, and its mass is 0.88. By direction and band, the masses run from about 0.46 to 1.4 or more, so one mass stands for them only roughly.", "Each band within 0.12 eV of an edge is calculated out to 0.4 Å⁻¹ from it, and interpolated smoothly between the calculated directions. The conductivity mass is from the carriers' mean squared speed in those bands, by Boltzmann's weights. Their kT is set to two fifths of the phonons' energy, so that a parabolic band's current would be carried at that energy.", "For the coupling and the range of masses, a band is taken as a parabola in each direction, which understates α and the polaron's mass where it flattens further out. Where it doesn't reach the phonons' energy, the parabola is fitted where it comes nearest to that, and is rough. In the coupling, a split-off band counts by its Boltzmann factor at 300 K, or is left out if it's over 0.04 eV away and flat in some direction. A polaron's mass is the conductivity mass times the factor that Feynman's whole solution gives for the ellipsoid that best fits its band."]}, "run_times": {"this_property": ["r²SCAN DFPT Γ-point phonons, permittivity and Born charges with their ground state (8 atoms, 96 k-points, further k-points of its own for the field's response): 36 s on 16 vCPUs (AMD EPYC).", "r²SCAN single point with band energies, 6 runs (8 atoms, 48 k-points): from 8 s (bands at 5 k-points) to 18 s (bands at 56 k-points) on 4 vCPUs (AMD EPYC), summing to 71 s.", "Together these used 14 vCPU-minutes."]}}